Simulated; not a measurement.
{"formula": "K2Ti6O13", "space_group": "C2/m", "property": "surface energy and band edges", "of": {"face": "(1 0 0)", "termination": "half a plane of O, with K at 0.70 Å beneath it as cut"}, "method": {"name": "r²SCAN on a slab, with HSE06 for the band edges that are marked so", "program": "dft", "known_error": "In our tests on ten faces, ionisation energies were on average 0.4 eV off in HSE06 and 0.8 in r²SCAN, and up to 1.1 and 1.7 too low (MgO), and seven faces' affinities 0.3 and 0.4 eV off on average, and up to 0.9 and 1.2; the surface energy is untested."}, "notes": ["The band edges are the crystal's own, and leave out the face's states in the gap.", "The cut leaves half of one plane on each side, and a face that ends in a whole plane can have very different values.", "The cut breaks 17.3 K–O (2.68 to 3.10 Å) and 2.9 Ti–O (1.86 Å) bonds per nm², for the two new faces together.", "The slab is bare and stoichiometric. A learned potential (PET-OMat) chose its cut and starting positions, from which r²SCAN relaxed it, with its middle held. A reconstruction may have been missed.", "The remaining notes are on the crystal's structure and ground state.", "In a wide-gap oxide of Ti, V, Nb, Ta, Mo or W, the gap in r²SCAN is typically 0 to 15% below the measured edge of absorption, by our tests."], "values": {"surface_energy_J_per_m2": 0.71, "ionisation_energy_eV": 6.17, "electron_affinity_eV": 2.89, "ionisation_energy_hse06_eV": 6.94, "electron_affinity_hse06_eV": 2.44, "gap_at_face_eV": 3.16, "filled_surface_states_above_valence_top_eV": 0.13, "tensile_surface_stress_averaged_over_directions_N_per_m": -0.5, "outer_atoms_move_out_from_slab_middle_A": {"O": -0.18}}, "structure": {"cell": {"a": 15.625, "b": 3.787, "c": 9.138, "beta": 99.81}, "sites": [["K", "4i", 0.4545, 0, 0.2448], ["Ti", "4i", 0.1146, 0, 0.0965], ["Ti", "4i", 0.1709, 0, 0.4376], ["Ti", "4i", 0.2319, 0, 0.7761], ["O", "2a", 0, 0, 0], ["O", "4i", 0.0779, 0, 0.2908], ["O", "4i", 0.1346, 0, 0.6159], ["O", "4i", 0.1669, 0, 0.9157], ["O", "4i", 0.2392, 0, 0.2406], ["O", "4i", 0.2965, 0, 0.5716], ["O", "4i", 0.3581, 0, 0.887]], "relaxed_in": "r²SCAN", "starting_structure": "a measured one from the Crystallography Open Database", "slab": {"atoms": 126, "thickness_A": 23.1, "surface_cell": {"a": 7.57, "b": 9.14, "gamma": 90.0}}}, "ground_state": {"method": "r²SCAN", "program": "dft", "energy_above_hull_meV_per_atom": 0, "magnetic_order": "none"}, "run_times": {"this_property": ["The learned potential PET-OMat, first guess at the structure, which DFT may not use (21 atoms): 12 s on 4 vCPUs (AMD EPYC).", "The learned potential PET-OMat, screening and relaxations of candidate slabs, 3 runs (at most 128 atoms): from 1.8 min (1 face) to 16 min (17 faces) on 16 vCPUs, summing to 20 min.", "r²SCAN relaxation in a fixed cell, 6 runs (cell with vacuum): from 30 s (84 atoms, 6 k-points, 6 steps) to 1.8 min (189 atoms, 4 k-points, 8 steps) on 16 vCPUs (AMD EPYC), summing to 5.3 min.", "r²SCAN single point, 6 runs: from 19 s (21 atoms, 48 k-points) to 94 s (126 atoms, 6 k-points, cell with vacuum) on 4 vCPUs, summing to 4.2 min.", "r²SCAN single point, 6 runs (cell with vacuum): from 19 s (126 atoms, 2 k-points) to 83 s (189 atoms, 6 k-points) on 16 vCPUs (AMD EPYC), summing to 4.2 min.", "r²SCAN single point with band energies, 3 runs (cell with vacuum): from 55 s (63 atoms, 12 k-points, bands at 24 k-points) to 2.1 min (189 atoms, 6 k-points, bands at 14 k-points) on 16 vCPUs, summing to 5.0 min.", "r²SCAN single point with band energies, 2 runs (21 atoms, bands at 1 k-point): 9 s (25 k-points) and 12 s (36 k-points) on 4 vCPUs (AMD EPYC).", "HSE06 single point with band energies (21 atoms, 25 k-points, bands at 5 k-points): 14 s on 16 vCPUs (AMD EPYC).", "HSE06 single point, 3 runs (cell with vacuum): from 87 s (42 atoms, 8 k-points) to 2.0 min (126 atoms, 2 k-points) on 16 vCPUs (AMD EPYC), summing to 5.4 min.", "Together these used 11 vCPU-hours.", "These runs were for 3 cuts of its faces together."]}}